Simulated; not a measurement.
{"series": "MoOBr2* → MoBr2* + O*, on the clean faces of conductors", "what_changes": "the face", "about": "These values are gathered from the members' own records, and the series may have further members that aren't given here. A pair of members is compared in the methods that have both. The methods disagree on it if two put it in opposite orders, each by more than any stated margin, and it's otherwise too close to tell if one is within that margin. Signs are counted likewise. A percentage is null where the mean size is within the margin. Agreement between methods doesn't show that they're right.", "quantities": [{"quantity": "the reaction's energy, in eV", "methods_and_checks": ["Plane-wave PAW DFT. rev-vdW-DF2 made the structures and vibrations, from starts that learned potentials proposed, and r²SCAN+rVV10, optB88-vdW and RPBE are single points on those structures. optB88-vdW is close kin to rev-vdW-DF2, so their agreement shows little, and RPBE has no dispersion, so it binds large fragments too weakly. A star marks what is adsorbed. Each fragment is alone in its cell on a clean face, where a film that grows is crowded and rough. Energies are electronic, with no zero-point energy unless they say so. Against 9 binding energies of H, O and small molecules on Ru, Rh and Ir, derived from measurements, the mean absolute error was 0.33 eV (29% of the mean size) in rev-vdW-DF2, 0.49 (43%) in r²SCAN+rVV10, 0.33 (29%) in optB88-vdW and 0.29 (25%) in RPBE. In rev-vdW-DF2, all of them were too strong. RPBE's error is mostly that of NH₃ and two alkanes, which it binds too weakly or not at all. In rev-vdW-DF2, 7 differences between them of over 0.2 eV (0.61 on average) were 25% off, and 100% had the right sign. So rev-vdW-DF2 missed our pass mark (0.2 eV and 25%, with differences under 50% off and 85% right in sign). Trends between faces are barely tested. No measured case had a halogen, a precursor or a large ligand, or was on Mo or a compound. In all 26 whole reactions that were checked against tabulated enthalpies (of metal halides, carbonyls and RuO₄), all four methods put the way from the gaseous precursor to the film too far uphill, by a mean 1.6 to 1.9 eV a molecule (47% to 57% of the mean size). Their spread doesn't show this error, and how it's shared among the steps is unknown."], "members": [{"member": "Mo(110)", "rev-vdW-DF2": -0.72, "r²SCAN+rVV10": -0.61, "optB88-vdW": -0.79, "RPBE": -0.98}, {"member": "Mo(111)", "rev-vdW-DF2": -0.05, "r²SCAN+rVV10": -0.01, "optB88-vdW": -0.03, "RPBE": 0.03}, {"member": "Mo(321)", "note": "MoOBr2* has a pose 0.39 eV lower in rev-vdW-DF2 that counts as broken, though its Mo–Br distance is only 3.41 Å, so its energy depends on where a bond is taken to end.", "rev-vdW-DF2": -0.61, "r²SCAN+rVV10": -0.61, "optB88-vdW": -0.57, "RPBE": -0.72}, {"member": "Mo₃Si(110)", "rev-vdW-DF2": 0.14, "r²SCAN+rVV10": 0.18, "optB88-vdW": 0.12, "RPBE": 0.04}, {"member": "Mo₅Si₃(110)", "rev-vdW-DF2": -0.73, "r²SCAN+rVV10": -0.8, "optB88-vdW": -0.74, "RPBE": -0.67}, {"member": "hexagonal MoSi₂(10-11)", "rev-vdW-DF2": 0.3, "r²SCAN+rVV10": 0.06, "optB88-vdW": 0.38, "RPBE": 0.04}, {"member": "tetragonal MoSi₂(110)", "rev-vdW-DF2": 0.35, "r²SCAN+rVV10": 0.31, "optB88-vdW": 0.38, "RPBE": 0.18}, {"member": "tetragonal MoSi₂(112)", "rev-vdW-DF2": -0.62, "r²SCAN+rVV10": -0.61, "optB88-vdW": -0.62, "RPBE": -0.74}, {"member": "β-Mo₂N(001)", "rev-vdW-DF2": 0.21, "r²SCAN+rVV10": 0.21, "optB88-vdW": 0.15, "RPBE": 0.32}], "agreement": {"margin": 0.05, "all methods but RPBE": {"on_each_member's_sign": {"agree": 8, "disagree": 0, "too_close_to_tell": 1}, "on_each_pair's_order": {"agree": 28, "disagree": 2, "too_close_to_tell": 6}}, "all methods": {"on_each_member's_sign": {"agree": 6, "disagree": 0, "too_close_to_tell": 3}, "on_each_pair's_order": {"agree": 23, "disagree": 5, "too_close_to_tell": 8}}, "r²SCAN+rVV10 against rev-vdW-DF2": {"on_each_member's_sign": {"agree": 8, "disagree": 0, "too_close_to_tell": 1}, "on_each_pair's_order": {"agree": 28, "disagree": 2, "too_close_to_tell": 6}, "mean_difference": -0.0167, "mean_absolute_difference_as_percent_of_the_mean_size": 14.7, "mean_absolute_difference_in_changes_between_members_as_percent_of_their_mean_size": 19.4}, "optB88-vdW against rev-vdW-DF2": {"on_each_member's_sign": {"agree": 8, "disagree": 0, "too_close_to_tell": 1}, "on_each_pair's_order": {"agree": 32, "disagree": 0, "too_close_to_tell": 4}, "mean_difference": 0.00111, "mean_absolute_difference_as_percent_of_the_mean_size": 8.8, "mean_absolute_difference_in_changes_between_members_as_percent_of_their_mean_size": 10.5}, "RPBE against rev-vdW-DF2": {"on_each_member's_sign": {"agree": 6, "disagree": 0, "too_close_to_tell": 3}, "on_each_pair's_order": {"agree": 26, "disagree": 3, "too_close_to_tell": 7}, "mean_difference": -0.0856, "mean_absolute_difference_as_percent_of_the_mean_size": 34.0, "mean_absolute_difference_in_changes_between_members_as_percent_of_their_mean_size": 30.4}}}, {"quantity": "the barrier, as the rise from the reactants to the highest of them, the top and the products, in eV", "methods_and_checks": ["Plane-wave PAW DFT. rev-vdW-DF2 made the structures and vibrations, from starts that learned potentials proposed, and r²SCAN+rVV10, optB88-vdW and RPBE are single points on those structures. optB88-vdW is close kin to rev-vdW-DF2, so their agreement shows little, and RPBE has no dispersion, so it binds large fragments too weakly. A star marks what is adsorbed. Each fragment is alone in its cell on a clean face, where a film that grows is crowded and rough. Energies are electronic, with no zero-point energy unless they say so. Against 15 barriers of small molecules on Ru, Rh, Ir and NiAl, derived from measurements (three are those of functionals that match molecular beams, one of them RPBE), the mean absolute error was 0.41 eV (46% of the mean size) in rev-vdW-DF2, 0.50 (55%) in r²SCAN+rVV10, 0.35 (39%) in optB88-vdW and 0.16 (18%) in RPBE. On average rev-vdW-DF2 put the 7 from the gas 0.56 eV (77%) too low, the 5 splittings on the surface 0.29 eV (31%) too low and the 3 recombinations 0.28 eV (22%) too high. In rev-vdW-DF2, 29 differences between them of over 0.2 eV (0.87 on average) were 58% off, and 86% had the right sign. So rev-vdW-DF2 missed our pass mark (0.2 eV and 25%, with differences under 50% off and 85% right in sign). RPBE met it. Trends between faces are barely tested. No measured case had a halogen, a precursor or a large ligand, or was on Mo or a silicide. In all 26 whole reactions that were checked against tabulated enthalpies (of metal halides, carbonyls and RuO₄), all four methods put the way from the gaseous precursor to the film too far uphill, by a mean 1.6 to 1.9 eV a molecule (47% to 57% of the mean size). Their spread doesn't show this error, and how it's shared among the steps is unknown."], "members": [{"member": "Mo(110)", "note": "On a rigid slab the saddle has no imaginary mode, so its lowest one is left out of the rates. ", "rev-vdW-DF2": 0.0, "r²SCAN+rVV10": 0.0, "optB88-vdW": 0.0, "RPBE": 0.0}, {"member": "Mo(111)", "rev-vdW-DF2": 0.5, "r²SCAN+rVV10": 0.56, "optB88-vdW": 0.51, "RPBE": 0.55}, {"member": "Mo(321)", "note": "Further bonds part past its top. MoOBr2* has a pose 0.39 eV lower in rev-vdW-DF2 that counts as broken, though its Mo–Br distance is only 3.41 Å, so its energy depends on where a bond is taken to end.", "rev-vdW-DF2": 0.24, "r²SCAN+rVV10": 0.23, "optB88-vdW": 0.29, "RPBE": 0.14}, {"member": "Mo₃Si(110)", "rev-vdW-DF2": 0.6, "r²SCAN+rVV10": 0.56, "optB88-vdW": 0.56, "RPBE": 0.43}, {"member": "Mo₅Si₃(110)", "note": "On a rigid slab the saddle has no imaginary mode, so its lowest one is left out of the rates. ", "rev-vdW-DF2": 0.19, "r²SCAN+rVV10": 0.26, "optB88-vdW": 0.13, "RPBE": 0.0}, {"member": "hexagonal MoSi₂(10-11)", "rev-vdW-DF2": 1.17, "r²SCAN+rVV10": 0.95, "optB88-vdW": 1.23, "RPBE": 0.93}, {"member": "tetragonal MoSi₂(110)", "rev-vdW-DF2": 0.95, "r²SCAN+rVV10": 0.94, "optB88-vdW": 0.96, "RPBE": 0.82}, {"member": "tetragonal MoSi₂(112)", "rev-vdW-DF2": 0.28, "r²SCAN+rVV10": 0.36, "optB88-vdW": 0.3, "RPBE": 0.27}, {"member": "β-Mo₂N(001)", "rev-vdW-DF2": 0.83, "r²SCAN+rVV10": 0.81, "optB88-vdW": 0.75, "RPBE": 0.78}], "agreement": {"margin": 0.05, "all methods but RPBE": {"on_each_member's_sign": {"agree": 8, "disagree": 0, "too_close_to_tell": 1}, "on_each_pair's_order": {"agree": 32, "disagree": 0, "too_close_to_tell": 4}}, "all methods": {"on_each_member's_sign": {"agree": 7, "disagree": 0, "too_close_to_tell": 2}, "on_each_pair's_order": {"agree": 30, "disagree": 1, "too_close_to_tell": 5}}, "r²SCAN+rVV10 against rev-vdW-DF2": {"on_each_member's_sign": {"agree": 8, "disagree": 0, "too_close_to_tell": 1}, "on_each_pair's_order": {"agree": 32, "disagree": 0, "too_close_to_tell": 4}, "mean_difference": -0.01, "mean_absolute_difference_as_percent_of_the_mean_size": 10.7, "mean_absolute_difference_in_changes_between_members_as_percent_of_their_mean_size": 20.1}, "optB88-vdW against rev-vdW-DF2": {"on_each_member's_sign": {"agree": 8, "disagree": 0, "too_close_to_tell": 1}, "on_each_pair's_order": {"agree": 33, "disagree": 0, "too_close_to_tell": 3}, "mean_difference": -0.00333, "mean_absolute_difference_as_percent_of_the_mean_size": 6.9, "mean_absolute_difference_in_changes_between_members_as_percent_of_their_mean_size": 12.1}, "RPBE against rev-vdW-DF2": {"on_each_member's_sign": {"agree": 7, "disagree": 0, "too_close_to_tell": 2}, "on_each_pair's_order": {"agree": 31, "disagree": 1, "too_close_to_tell": 4}, "mean_difference": -0.0933, "mean_absolute_difference_as_percent_of_the_mean_size": 19.7, "mean_absolute_difference_in_changes_between_members_as_percent_of_their_mean_size": 25.2}}}]}